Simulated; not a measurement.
{"formula": "CsAgMgS2", "space_group": "Cmme", "property": "effective masses", "method": {"name": "r²SCAN+rVV10 without spin–orbit coupling or phonons, as the bare bands' conductivity masses, averaged over each edge's carriers at 300 K", "program": "The DFT code and BoltzTraP2 26.3.1", "known_error": "In our tests against HSE06 with spin–orbit coupling, r²SCAN's mean masses were 8% off for the electrons of 12 semiconductors and 13% off for the holes of nine, which were mostly too light."}, "notes": ["A carrier's mass is the harmonic mean over directions.", "The distance to the next band is the least at one k-point, among the states within 0.1 eV of the edge.", "Coordinates of k are in the reciprocal axes of the conventional cell.", "The remaining notes are on the crystal's structure and ground state.", "r²SCAN+rVV10 puts Cu's and Ag's filled d levels too high, so such a compound's gap is typically 0.6 to 1.1 eV too narrow, and can close."], "values": {"electron_mass_mₑ": 0.46, "electron_masses_by_direction_mₑ": {"along c": 0.4, "along b": 0.45, "along a": 0.52}, "electron_density_of_states_mass_mₑ": 0.44, "effective_density_of_conduction_states_at_300_K_per_cm3": 7.4e+18, "conduction_bottom_at": "zone-boundary point k = (0, 1, 0)", "distance_to_the_next_conduction_band_eV": 0.5, "hole_mass_mₑ": 0.79, "hole_masses_by_direction_mₑ": {"along a": 0.35, "along c": 1.1, "along b": 25}, "hole_density_of_states_mass_mₑ": 2.0, "effective_density_of_valence_states_at_300_K_per_cm3": 7.2e+19, "valence_top_at": "Γ", "distance_to_the_next_valence_band_eV": 0.65}, "structure": {"cell": {"a": 6.165, "b": 14.066, "c": 6.169}, "sites": [["Cs", "4g", 0, 0.25, 0.2271], ["Ag", "4c", 0, 0, 0], ["Mg", "4b", 0.25, 0, 0.5], ["S", "8m", 0, 0.1048, 0.6997]], "relaxed_in": "r²SCAN+rVV10", "starting_structure": "a calculated one, made by putting other elements into a structure from the Materials Project or the Crystallography Open Database and relaxing it with the learned potential PET-OMat"}, "ground_state": {"method": "r²SCAN+rVV10", "program": "dft", "energy_above_hull_meV_per_atom": 0, "magnetic_order": "none"}, "run_times": {"this_property": ["r²SCAN+rVV10 single point with band energies (10 atoms, 36 k-points, bands at 42 k-points): 15 s on 4 vCPUs (Intel Xeon).", "r²SCAN+rVV10 single point with band energies, 5 runs (10 atoms, 36 k-points): from 5 s (bands at 252 k-points) to 11 s (bands at 320 k-points) on 16 vCPUs, summing to 45 s.", "BoltzTraP2, band interpolation and Boltzmann transport (10 atoms, 3 bands, 631 irreducible k-points): 8 s on 4 vCPUs (AMD EPYC).", "Together these used 14 vCPU-minutes."]}}